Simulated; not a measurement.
{"formula": "MgMn2S4", "space_group": "Imma", "property": "a calculation that gave no result", "of": {"calculation": "magnetocrystalline anisotropy", "settings": {"functional": "r2SCAN", "self-consistent": false}}, "method": {"name": "magnetocrystalline anisotropy, for the crystal as relaxed in r²SCAN", "program": "dft"}, "notes": ["The remaining notes are on the crystal's structure and ground state.", "r²SCAN can choose the wrong magnetic order, or give one to a crystal that really has none."], "caution": "The crystal's structure or ground state is in some doubt; see the notes after the results.", "structure": {"cell": {"a": 7.07, "b": 7.352, "c": 10.174}, "sites": [["Mg", "4a", 0, 0, 0], ["Mn", "4b", 0, 0, 0.5], ["Mn", "4c", 0.25, 0.25, 0.25], ["S", "8h", 0, 0.0316, 0.2507], ["S", "8i", 0.2489, 0.25, 0.4839]], "relaxed_in": "r²SCAN", "starting_structure": "a calculated one from the Alexandria database"}, "ground_state": {"method": "r²SCAN", "program": "dft", "energy_above_hull_meV_per_atom": 42, "magnetic_order": "antiferromagnetic"}, "notes_on_the_results": {"notes": ["The anisotropy is not settled, since the spins' response to spin–orbit coupling comes out unstable. An unstable response may be the method's fault, or the calculated collinear order may be no minimum.", "The remaining notes are on the crystal's structure and ground state.", "Learned potentials relaxed some other structures of this formula and put them higher, and DFT didn't calculate them, so one may still be lower.", "In its magnetic order, a distortion shifts atoms by up to 0.05 Å, which is averaged out in the structure that is given.", "Calculated moments can open a gap as narrow as this crystal's in one that is really a metal, as r²SCAN's do in TaSe₂, though a real gap may also be wider."]}, "run_times": {"this_calculation": ["r²SCAN single point with force-theorem magnetic anisotropy, stopped by an error, 3 runs (28 atoms, 36 k-points, spin-polarised): 83 s to 3.3 min each on 16 vCPUs (AMD EPYC), summing to 6.3 min."]}}